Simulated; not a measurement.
{"formula": "Ag3RuBr6Cl2", "space_group": "C2/m", "property": "electric field gradients and quadrupole couplings", "method": {"name": "r²SCAN+rVV10", "program": "dft", "known_error": "In our tests on 74 crystals, none a known magnet or with a U, 83 quadrupole couplings lay typically 10% from the measured ones, but small ones can be far off, and in four salts with nearly degenerate d orbitals Fe's Mössbauer splittings were mostly 1.6 to 3 times too large."}, "notes": ["The gradients are for atoms at rest. Vzz is the tensor's principal value of largest size. A coupling is the size of eQVzz/h, for the isotope's tabulated quadrupole moment Q (Stone, IAEA, INDC(NDS)-0833, 2021). A site's number counts its element's sites in the structure's order.", "The remaining notes are on the crystal's structure and ground state.", "Without a U, r²SCAN+rVV10 can turn an insulating oxide or halide with moments into a metal.", "r²SCAN+rVV10 can give a metal moments that are too large, or that the real one lacks, and can choose the wrong order."], "caution": "The crystal's structure or ground state is in some doubt; see the notes after the results.", "values": {"sites": {"Ag1": {"Vzz_1e21_V_per_m2": -4.18, "asymmetry": 0.57}, "Ag2": {"Vzz_1e21_V_per_m2": -2.39, "asymmetry": 0.07}, "Ru": {"Vzz_1e21_V_per_m2": -9.03, "asymmetry": 0.36, "isotope": "101Ru", "quadrupole_coupling_size_MHz": 100, "highest_NQR_line_MHz": 29.4}, "Br1": {"Vzz_1e21_V_per_m2": 26.1, "asymmetry": 0.08, "isotope": "79Br", "quadrupole_coupling_size_MHz": 195, "highest_NQR_line_MHz": 97.6}, "Br2": {"Vzz_1e21_V_per_m2": 32.1, "asymmetry": 0.72, "isotope": "79Br", "quadrupole_coupling_size_MHz": 239, "highest_NQR_line_MHz": 130}, "Cl": {"Vzz_1e21_V_per_m2": -13.8, "asymmetry": 0.6, "Vzz_axis": "at 82° to its shortest bond (to Ag)", "isotope": "35Cl", "quadrupole_coupling_size_MHz": 27.2, "highest_NQR_line_MHz": 14.4}}}, "structure": {"cell": {"a": 14.06, "b": 7.364, "c": 6.093, "beta": 101.11}, "sites": [["Ag", "2a", 0, 0, 0], ["Ag", "4f", 0.25, 0.25, 0.5], ["Ru", "2d", 0, 0.5, 0.5], ["Br", "4i", 0.3774, 0, 0.7431], ["Br", "8j", 0.091, 0.2594, 0.739], ["Cl", "4i", 0.167, 0, 0.249]], "relaxed_in": "r²SCAN+rVV10", "starting_structure": "a calculated one from the Alexandria database"}, "ground_state": {"method": "r²SCAN+rVV10", "program": "dft", "energy_above_hull_meV_per_atom": 32, "magnetic_order": "antiferromagnetic"}, "notes_on_the_results": {"notes": ["By Löwdin's projections, Cl's p orbital along the axis of Vzz holds 1.97 electrons, and the two across it 1.77 each on average. These counts move charge from anions to cations, so they compare only between sites with like neighbours, and to about 0.03 electron. In our tests an imbalance of under 0.2 electron followed the gradient poorly.", "At Ag1, Ag2, Ru, Br1 and Br2, a coarser mesh of k-points may change the gradient by up to a quarter, or by 0.04 × 10²¹ V/m² where it is small.", "The gradients are those of the magnetic state, whose order, uneven filling of the orbitals or slight distortion can give a site a gradient or an asymmetry that the structure's symmetry forbids. Where it makes a site's atoms differ, the largest is given. Vzz runs from −2.39 to −2.30 at Ag2. An NQR line leaves out the hyperfine field of that order, which would split it.", "The remaining notes are on the crystal's structure and ground state.", "The ground state leaves out spin–orbit coupling, which is strong on Ru, and can change or remove the moments, and with them the order and any gap."]}, "run_times": {"this_property": ["r²SCAN+rVV10 single point with electric field gradients, 2 runs (24 atoms, spin-polarised): 2.1 min (160 k-points) and 11 min (352 k-points) on 16 vCPUs (Intel Xeon).", "r²SCAN+rVV10 single point (24 atoms, 192 k-points, spin-polarised): 4.0 min on 16 vCPUs (Intel Xeon).", "Together these used 4.4 vCPU-hours."]}}